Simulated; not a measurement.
{"formula": "Sr4Ti4O11", "space_group": "Amm2", "property": "relaxed structure and formation energy", "method": {"name": "r²SCAN+U (U = 1.4 eV on Ti)", "program": "dft", "known_error": "On oxides and halides with a U in our tests, it missed measured formation enthalpies by 0.03 eV per atom and volumes by 1% on average. Its competing phases and elements may have used any of our builds. Put on one zero, their energies agreed within 0.13 meV per atom in nine of ten, but about one magnetic run in fifty ended in another state."}, "notes": ["The hull is built from a list of measured and predicted phases of these elements, in the same method. Most of those were relaxed by a learned potential and then loosely by DFT, which in a few left the potential's cell as it was.", "The energies of the metals with a U, and of O₂, F₂ and Cl₂, each have a shift that is fitted to measured formation enthalpies.", "The states at the Fermi level are averaged over about 0.1 eV.", "A label such as Sr1 counts that element's sites, in the structure's order.", "The formation energy is relative to fcc Sr (ferromagnetic in r²SCAN, unlike the real metal; the moments lower that metal by about 8 meV per Sr atom), Ti's fitted energy and O₂'s fitted energy.", "r²SCAN+U can choose the wrong magnetic order, or give one to a crystal that really has none."], "caution": "Some of these results are doubtful; see the notes after them.", "values": {"formation_energy_eV_per_atom": -3.308, "energy_above_hull_meV_per_atom": 44, "band_gap_eV": 0.0, "states_at_fermi_level_per_eV_per_atom": 0.17, "unenhanced_sommerfeld_coefficient_mJ_per_K2_per_mol_of_atoms": 0.41, "density_g_per_cm3": 4.93, "volume_Å3_per_atom": 12.74, "magnetic_order": "ferromagnetic", "kind_of_order_is_decided_in_this_method": false, "net_moment_μB_per_formula_unit": 2.0, "dimensions_of_bonding": 3, "is_polar": true, "nearest_neighbours_Å": {"Ti–O": 1.89, "Sr–O": 2.62}, "neighbours": {"Sr1 and Sr2": "11 O at 2.62 to 3.08 Å", "Ti1": "6 O at 1.94 to 2.00 Å [TiO₆ octahedron]", "Ti2": "5 O at 1.89 to 2.04 Å [TiO₅ square pyramid]", "O1, O2, O4 and O6": "2 Ti at 1.94 to 2.00 Å (173 to 177° apart) and 4 Sr at 2.66 to 2.84 Å", "O3 and O5": "2 Ti at 1.89 to 2.04 Å (159 to 167° apart) and 4 Sr (2 at 2.62 to 2.68 and 2 at 3.02 to 3.08 Å)"}, "shortest_distances_of_other_pairs_Å": {"Sr–Ti": 3.33, "Ti–Ti": 3.71, "Sr–Sr": 3.72}, "lowest_mixture_of_other_formulas": [{"formula": "SrTiO3", "space_group": "I4/mcm", "share_of_atoms": 0.526, "formation_energy_eV_per_atom": -3.459, "structure_is_from": "the Materials Project"}, {"formula": "Sr4Ti3O10", "space_group": "I4/mmm", "share_of_atoms": 0.447, "formation_energy_eV_per_atom": -3.425, "structure_is_from": "the Materials Project"}, {"formula": "Ti", "share_of_atoms": 0.026}], "energy_above_that_mixture_meV_per_atom": 44}, "structure": {"cell": {"a": 7.867, "b": 7.846, "c": 7.842}, "sites": [["Sr", "4c", 0.2363, 0, 0], ["Sr", "4c", 0.2406, 0, 0.4989], ["Ti", "4d", 0, 0.2475, 0.7485], ["Ti", "4e", 0.5, 0.2365, 0.2488], ["O", "2a", 0, 0, 0.2543], ["O", "2a", 0, 0, 0.7388], ["O", "2b", 0.5, 0, 0.2048], ["O", "4d", 0, 0.2417, 0.9973], ["O", "4e", 0.5, 0.2209, 0.4926], ["O", "8f", 0.2543, 0.2398, 0.7468]], "relaxed_in": "r²SCAN+U (U = 1.4 eV on Ti)", "before_relaxation": {"source": "a calculated one from the Open Quantum Materials Database", "space_group": "P1", "cell": {"a": 5.543, "b": 5.558, "c": 7.838, "alpha": 90.03, "beta": 90.02, "gamma": 90.24}, "sites": [["Sr", "1a", 0, 0, 0], ["Sr", "1a", 0.0068, 0.0018, 0.4835], ["Sr", "1a", 0.5022, 0.4946, 0.0031], ["Sr", "1a", 0.5129, 0.4947, 0.4836], ["Ti", "1a", 0.009, 0.5012, 0.2425], ["Ti", "1a", 0.5023, 0.9941, 0.2421], ["Ti", "1a", 0.5154, 0.0068, 0.7437], ["Ti", "1a", 0.9967, 0.4878, 0.7443], ["O", "1a", 0.0182, 0.4825, 0.4977], ["O", "1a", 0.0205, 0.5379, 0.9902], ["O", "1a", 0.2428, 0.238, 0.7577], ["O", "1a", 0.2454, 0.2373, 0.2296], ["O", "1a", 0.2673, 0.7361, 0.259], ["O", "1a", 0.4912, 0.0131, 0.4974], ["O", "1a", 0.4932, 0.9578, 0.99], ["O", "1a", 0.7386, 0.2647, 0.7643], ["O", "1a", 0.7459, 0.2574, 0.2328], ["O", "1a", 0.7653, 0.7603, 0.7276], ["O", "1a", 0.766, 0.7577, 0.2556]]}}, "notes_on_the_results": {"notes": ["DFT reaches this structure both by itself and after a learned potential has taken the relaxation's first steps. No distortion of lower symmetry was looked for, except any that an order of spins or orbitals brings, so the crystal may be unstable against one.", "The crystal's relaxation began in space group P1 with 19 atoms in the primitive cell, and ended within 0.03 Å of the higher symmetry of space group Amm2.", "Through its 11 O, each Sr shares faces with 6 Sr and 6 Ti, edges with 2 Ti, and corners with 11 Sr. Through its 6 O, Ti1 shares faces with 8 Sr, and corners with 6 Ti (Ti–O–Ti 173 to 177°). Through its 5 O, Ti2 shares faces with 4 Sr, edges with 4 Sr, and corners with 5 Ti (Ti–O–Ti 159 to 173°).", "Another structure of this formula, one from OQMD in space group P4/mmm, lies 1 meV per atom above the crystal, which counts as a tie, and has nearly the same volume.", "The lowest calculated mixture of competing phases rests on the fitted energy of Ti, with which that metal's compounds are usually off by 0.1 eV for each of its atoms, and seldom by over 0.3. Alloys and other metal-rich compounds of Ti are left out in r²SCAN+U, and one of them might lower the mixture.", "The magnetic order is undecided, since the lowest states are too close to rank with confidence.", "Occupations of the d shells' natural orbitals, out of 1 for each spin, with U = 1.4 eV on Ti: Ti1, majority 0.36, 0.28, 0.27, 0.22, 0.21 and minority 0.27, 0.26, 0.16, 0.15, 0.14; Ti2, majority 0.44, 0.29, 0.26 × 2, 0.20 and minority 0.27, 0.21, 0.16, 0.15, 0.13.", "The electrons with a U may settle in several states, and this is the lowest that a search found in this cell.", "Its electrons could fill whole bands, but these overlap the next by at least 0.85 eV.", "The crystal comes out as a metal with its U, which suits insulators: a U favours moments, and an order of charges or orbitals that would open a gap can be missed."]}, "run_times": {"relaxation_and_ground_state": ["The learned potential PET-MAD, first guess at the structure, which DFT may not use (19 atoms): 17 s on 4 vCPUs (AMD EPYC).", "r²SCAN+U single point, 31 runs: from 11 s (19 atoms, 108 k-points, light settings) to 2.1 min (19 atoms, 108 k-points, spin-polarised, light settings) on 16 vCPUs (AMD EPYC), summing to 19 min.", "r²SCAN+U single point, 2 runs (19 atoms, 30 k-points, spin-polarised, light settings): 70 to 92 s each on 4 vCPUs (AMD EPYC).", "r²SCAN+U search for the lowest filling of the orbitals, 3 runs (19 atoms, spin-polarised, light settings): from 30 s (16 k-points) to 2.5 min (12 k-points) on 4 vCPUs (AMD EPYC), summing to 5.2 min.", "r²SCAN+U search for the lowest filling of the orbitals (38 atoms, 9 k-points, spin-polarised, light settings): 86 s on 16 vCPUs (AMD EPYC).", "r²SCAN+U relaxation, 13 runs: from 43 s (19 atoms, 64 k-points, spin-polarised, 6 steps) to 32 min (38 atoms, 100 k-points, spin-polarised, 27 steps) on 16 vCPUs (AMD EPYC), summing to 2.0 h.", "r²SCAN+U single point, 2 runs (38 atoms, 16 k-points, spin-polarised): 28 to 39 s each on 16 vCPUs (AMD EPYC).", "r²SCAN+U relaxation, 2 runs (38 atoms, spin-polarised): 5.4 min (196 k-points, 3 steps) and 18 min (100 k-points, 7 steps) on 16 vCPUs (AMD EPYC).", "r²SCAN+U single point with band energies, 2 runs (19 atoms, 400 k-points, spin-polarised): 42 s (bands at 5 k-points) and 71 s (bands at 242 k-points) on 16 vCPUs (AMD EPYC).", "Together these used 45 vCPU-hours."]}}